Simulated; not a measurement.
{"formula": "Mo4Rh3Ir2", "space_group": "C2/m", "property": "Mössbauer parameters", "of": {"nucleus": "193Ir"}, "method": {"name": "r²SCAN", "program": "dft", "known_error": "These runs use's own PAW data, which differ from the ground state's."}, "notes": ["Spin–orbit coupling is left out, which can move the gradients at and beside Ir. In our tests it moved some heavy elements' by next to nothing, and Bi's in Bi₂Se₃ by over half."], "structure": {"cell": {"a": 8.676, "b": 3.875, "c": 8.217, "beta": 108.54}, "sites": [["Mo", "4i", 0.0058, 0, 0.3326], ["Mo", "4i", 0.332, 0, 0.1076], ["Rh", "2a", 0, 0, 0], ["Rh", "4i", 0.3331, 0, 0.4424], ["Ir", "4i", 0.3333, 0, 0.7797]], "relaxed_in": "r²SCAN", "starting_structure": "a calculated one from the Alexandria database"}, "values": {"sites": {"Ir": {"isomer_shift_mm_per_s": 1.24, "quadrupole_splitting_mm_per_s": 0.45, "Vzz_1e21_V_per_m2": 2.72, "asymmetry": 0.71, "Vzz_axis": "at 26° to its shortest bond (to Mo)"}}}, "ground_state": {"method": "r²SCAN", "program": "dft", "energy_above_hull_meV_per_atom": 74, "magnetic_order": "none"}, "notes_on_the_results": {"notes": ["The parameters are for atoms at rest. Velocities are for the γ ray of 73 keV. The splitting has the sign of eQVzz, for the ground level's tabulated quadrupole moment Q of +751 mb (Stone, IAEA, INDC(NDS)-0833, 2021).", "By Löwdin's projections in the DFT code, Ir's d orbitals hold 7.85 electrons, and dxy + dx²−y² − (dxz + dyz)/2 − dz² is +0.07, with z along the axis of Vzz. These counts move charge from anions to cations, so they compare only between sites with like neighbours, and to about 0.03 electron. A positive imbalance makes Vzz more positive, but uneven p orbitals, which aren't counted, often outweigh it.", "The isomer shift is against Ir metal, from the density at the nucleus by a straight line that is fitted to the measured shifts of 7 sites. So few sites make the known error itself unsure, and five of them are complex ions, which we calculated in salts of our own choice."]}, "run_times": {"this_property": ["r²SCAN single point with electric field gradients (9 atoms, 3,388 k-points): 91 s on 16 vCPUs (Intel Xeon).", "r²SCAN single point with electric field gradients on a coarser k-mesh as a check (9 atoms, 1,512 k-points): 11 min on 4 vCPUs (Intel Xeon).", "r²SCAN single point (9 atoms, 675 k-points): 16 s on 16 vCPUs (Intel Xeon).", "Together these used 74 vCPU-minutes."]}}